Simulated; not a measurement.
{"formula": "Ir2AgGa2", "space_group": "P4/mbm", "property": "optical response and colour of a metal", "method": {"name": "r²SCAN", "program": "dft", "known_error": "In our tests on 21 metals, its reflectance near 633 nm missed the measured one by 4 percentage points in the median, but by 19 to 28 in copper, TiN and AuAl₂, and in an earlier test by 38 in VN."}, "notes": ["The spectrum is that of independent particles, without local fields or spin–orbit coupling. The free electrons' damping isn't calculated, but taken as 0.1 eV. The transitions between bands are smeared by 0.1 eV, and their lifetimes, which would smooth peaks and dips, are left out.", "A reflectance is a flat surface's at normal incidence, and the colour is that of its mirror reflection in daylight. They and ε are means over polarisations. The film is free-standing and has that mean ε, and the sunlight is AM1.5G. The sphere is far smaller than the wavelength, and a value for a range is a mean over photon energy. The dip is the lowest clear local minimum from 390 to 750 nm, and its place is only rough.", "r²SCAN puts the filled d bands of Ag too high, so any transitions from them begin too low, in a true metal by some tenths of an eV.", "The lowest plasmon is taken as the first energy at which ε₁ rises through zero with an ε₂ under 2, or under 5 if that zero is sharp. The strongest peak of energy loss can lie far higher. Over 8 eV ε₁ often grazes zero, so the plasmon can be many eV wide, and another zero could have counted. Its energy hasn't been tested against measurement."], "values": {"unscreened_plasma_energy_of_free_electrons_eV": 4.74, "least_unscreened_plasma_energy_over_polarisations_eV": 4.64, "polarisation_of_plasmon_and_onset": "none, as they are those of the mean ε", "lowest_plasmon_eV": 14.46, "interband_onset_eV": null, "reflectance_percent": {"450 nm": 43, "550 nm": 52, "633 nm": 52, "650 nm": 53}, "permittivity_at_633_nm": {"ε1": -4.7, "ε2": 14}, "dip_in_reflectance": {"wavelength_nm": 410, "reflectance_percent": 38}, "interband_ε2": {"0.5 eV": 51, "0.75 eV": 41, "1 eV": 29, "1.25 eV": 24, "1.5 eV": 21, "2 eV": 13, "3 eV": 7.9, "5 eV": 9.4}, "plasmonic_quality_−ε1/ε2_at_633_nm": 0.34, "colour_CIELAB": {"L*": 77, "a*": -5, "b*": 8, "C*": 10}, "sunlight_absorbed_by_an_opaque_piece_percent": 42, "daylight_through_a_10_nm_film_percent": 33, "width_of_hyperbolic_range_eV": 0.0, "absorption_of_a_small_sphere_in_water_um2_per_um3": {"400 to 700 nm": 19, "700 to 1350 nm": 6.8}, "mean_interband_ε2_from_800_to_2500_nm": 32}, "structure": {"cell": {"a": 7.252, "c": 2.899}, "sites": [["Ir", "4g", 0.1431, 0.6431, 0], ["Ag", "2a", 0, 0, 0], ["Ga", "4h", 0.3458, 0.8458, 0.5]], "relaxed_in": "r²SCAN", "starting_structure": "a calculated one from the Alexandria database"}, "ground_state": {"method": "r²SCAN", "program": "dft", "energy_above_hull_meV_per_atom": 82, "magnetic_order": "none"}, "notes_on_the_results": {"notes": ["The free electrons' plasma energy is 4.74 eV (4.6 across c and 4.9 along c). The mean ε₁ first rises through zero at 2.77 eV, but with an ε₂ of 8.2 that is too damped to count as a plasmon. The lowest zero that is sharp, or has little loss, is the plasmon at 14.46 eV.", "Up to 8 eV, the mean ε₂ of the transitions between bands has a local peak of 10 at 4.6 eV. It is already over 1 at 0.3 eV, the lowest energy that is looked at, so no onset is given. A clear window, in which it stays under 1 just above the plasmon, is looked for only where the plasmon lies under 5 eV.", "At 633 nm, by axis, ε is −9.4 + 18i across c and 4.5 + 6.6i along c. Depending on the polarisation, it reflects 64% across c and 28% along c, a contrast of 36 points.", "The absorption of a small sphere of it in water has no strong, clear peak between 0.5 and 5 eV, but rises to 41 μm² per μm³ by 5 eV. The sphere's plasmon needs ε₁ near −3.5 and a small ε₂.", "From 1.45 eV to 3.75 eV, ε₁ is negative for one polarisation and positive for another, and that is the widest of several such stretches. But to count as hyperbolic it has to be larger in size than ε₂ in both, and no such range is 0.05 eV wide. Within that stretch it comes nearest at 2.43 eV, where ε is −7.1 + 12i across c and 7.3 + 12i along c."]}, "run_times": {"this_property": ["r²SCAN single point with independent-particle optics (10 atoms, 400 k-points, 200-point k-mesh for the optics, 149 bands, k·p interpolation between the k-points): 1.9 min on 4 vCPUs (Intel Xeon)."]}}